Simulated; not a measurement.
{"formula": "Cu2CdGeSe4", "space_group": "Pmn2_1", "property": "phonon spectrum", "method": {"name": "harmonic phonons by finite displacements in r²SCAN", "program": "The DFT code for the forces and phonopy 4.13 for the interpolation, with our own scripts for the force constants and sums", "known_error": "In our tests of r²SCAN on insulators without moments, the highest optical frequency at Γ, without any longitudinal shift, was typically 1.3% from the measured one (91 crystals) and the entropy at 298 K 1.2% (62), with nine in ten within about 6 and 4%, but one soft polar mode was 30% too low."}, "notes": ["The force constants are from frozen waves at 8 distinct wavevectors, on a superlattice that is at least 13 Å across.", "The sums over the modes are given whether or not the crystal survives to each temperature, and leave out anharmonicity and thermal expansion.", "An instability between the calculated wavevectors could be missed, as could a weak one to a uniform strain.", "The Debye temperature is that of a Debye spectrum with the same mean frequency, and can lie far from the usual one, which rests on the sound waves.", "The dispersion's lines are in the reciprocal axes of the conventional cell, and run from Γ up to the wave that doubles the primitive cell. A point with * is interpolated, which is least sure for the lowest branches, and can make a real mode imaginary. Without the LO–TO splitting, its longitudinal modes may be too low at ζ = 0, and any interpolated point is less sure.", "Wavevectors q are in the reciprocal axes of the conventional cell.", "The remaining notes are on the crystal's structure and ground state.", "r²SCAN puts Cu's and Ag's filled d levels too high, so such a compound's gap is typically 0.6 to 1.1 eV too narrow, and can close."], "caution": "Some of these results are doubtful; see the notes after them.", "values": {"has_imaginary_modes": false, "highest_frequency_cm-1": 278, "optical_frequencies_at_gamma_cm-1": [40, 42, 47, 47, 57, 61, 62, 65, 67, 76, 77, 82, 89, 92, 120, 124, 127, 135, 139, 144, 149, 162, 163, 169, 170, 174, 177, 178, 182, 184, 185, 187, 189, 190, 191, 197, 197, 200, 202, 252, 254, 256, 259, 260, 269], "frequencies_at_zone_boundary_cm-1": {"q = (0, 1/2, 0)": [35, 37, 39, 44, 45, 47, 48, 50, 55, 62, 63, 74, 80, 83, 84, 85, 91, 98, 128, 132, 137, 138, 145, 150, 166, 166, 167, 167, 177, 178, 178, 180, 184, 185, 185, 186, 187, 190, 198, 199, 200, 202, 254, 255, 257, 258, 264, 278], "q = (0, 0, 1/2)": [37, 37, 38, 38, 46, 46, 50, 50, 58, 58, 64, 64, 78, 78, 81, 81, 105, 105, 135, 135, 137, 137, 144, 144, 168, 168, 173, 173, 178, 178, 180, 180, 184, 184, 188, 188, 190, 190, 196, 196, 196, 196, 255, 255, 263, 263, 266, 266], "q = (1/2, 0, 0)": [37, 37, 38, 38, 52, 52, 61, 61, 65, 65, 77, 77, 79, 79, 82, 82, 89, 89, 127, 127, 133, 133, 145, 145, 161, 161, 173, 173, 176, 176, 180, 180, 185, 185, 188, 188, 192, 192, 195, 195, 204, 204, 254, 254, 258, 258, 266, 266], "q = (1/2, 1/2, 0)": [44, 44, 47, 47, 51, 51, 56, 56, 62, 62, 73, 73, 82, 82, 87, 87, 106, 106, 110, 110, 136, 136, 148, 148, 160, 160, 171, 171, 178, 178, 179, 179, 182, 182, 189, 189, 190, 190, 195, 195, 203, 203, 254, 254, 258, 258, 269, 269], "q = (0, 1/2, 1/2)": [45, 45, 48, 48, 49, 49, 53, 53, 56, 56, 69, 69, 70, 70, 76, 76, 116, 116, 124, 124, 140, 140, 145, 145, 168, 168, 173, 173, 178, 178, 182, 182, 184, 184, 185, 185, 190, 190, 195, 195, 196, 196, 258, 258, 261, 261, 270, 270], "q = (1/2, 1/2, 1/2)": [46, 46, 51, 51, 56, 56, 59, 59, 61, 61, 73, 73, 74, 74, 77, 77, 124, 124, 128, 128, 133, 133, 135, 135, 165, 165, 174, 174, 178, 178, 179, 179, 184, 184, 187, 187, 190, 190, 195, 195, 197, 197, 258, 258, 263, 263, 265, 265], "q = (1/2, 0, 1/2)": [47, 47, 48, 48, 52, 52, 57, 57, 58, 58, 73, 73, 77, 77, 83, 83, 113, 113, 115, 115, 138, 138, 144, 144, 166, 166, 174, 174, 178, 178, 181, 181, 184, 184, 187, 187, 192, 192, 194, 194, 198, 198, 257, 257, 261, 261, 265, 265]}, "dispersion_cm-1": {"(ζ, 0, 0)": {"ζ = 0": [0, 0, 0, 40, 42, 47, 47, 57, 61, 62, 65, 67, 76, 77, 82, 89, 92, 120, 124, 127, 135, 139, 144, 149, 162, 163, 169, 170, 174, 177, 178, 182, 184, 185, 187, 189, 190, 191, 197, 197, 200, 202, 252, 254, 256, 259, 260, 269], "ζ = 1/4*": [19, 20, 42, 48, 49, 51, 52, 56, 58, 62, 64, 71, 77, 78, 83, 88, 90, 105, 125, 132, 133, 137, 144, 147, 162, 162, 172, 172, 174, 177, 179, 182, 183, 184, 188, 189, 190, 193, 194, 195, 202, 203, 254, 256, 258, 259, 259, 269], "ζ = 1/2": [37, 37, 38, 38, 52, 52, 61, 61, 65, 65, 77, 77, 79, 79, 82, 82, 89, 89, 127, 127, 133, 133, 145, 145, 161, 161, 173, 173, 176, 176, 180, 180, 185, 185, 188, 188, 192, 192, 195, 195, 204, 204, 254, 254, 258, 258, 266, 266]}, "(0, ζ, 0)": {"ζ = 0": [0, 0, 0, 40, 42, 47, 47, 57, 61, 62, 65, 67, 76, 77, 82, 89, 92, 120, 124, 127, 135, 139, 144, 149, 162, 163, 169, 170, 174, 177, 178, 182, 184, 185, 187, 189, 190, 191, 197, 197, 200, 202, 252, 254, 256, 259, 260, 269], "ζ = 1/4*": [21, 22, 40, 43, 45, 48, 50, 56, 56, 58, 65, 67, 75, 75, 83, 86, 90, 117, 124, 128, 137, 138, 145, 150, 164, 164, 169, 170, 173, 177, 179, 180, 184, 184, 186, 187, 188, 193, 196, 199, 200, 202, 253, 254, 257, 258, 263, 273], "ζ = 1/2": [35, 37, 39, 44, 45, 47, 48, 50, 55, 62, 63, 74, 80, 83, 84, 85, 91, 98, 128, 132, 137, 138, 145, 150, 166, 166, 167, 167, 177, 178, 178, 180, 184, 185, 185, 186, 187, 190, 198, 199, 200, 202, 254, 255, 257, 258, 264, 278]}, "(0, 0, ζ)": {"ζ = 0": [0, 0, 0, 40, 42, 47, 47, 57, 61, 62, 65, 67, 76, 77, 82, 89, 92, 120, 124, 127, 135, 139, 144, 149, 162, 163, 169, 170, 174, 177, 178, 182, 184, 185, 187, 189, 190, 191, 197, 197, 200, 202, 252, 254, 256, 259, 260, 269], "ζ = 1/4*": [22, 22, 41, 45, 45, 47, 53, 54, 58, 58, 62, 63, 74, 77, 80, 84, 88, 127, 127, 131, 136, 139, 140, 148, 164, 165, 170, 174, 175, 178, 180, 181, 182, 184, 187, 189, 190, 193, 195, 197, 198, 199, 254, 256, 258, 262, 262, 269], "ζ = 1/2": [37, 37, 38, 38, 46, 46, 50, 50, 58, 58, 64, 64, 78, 78, 81, 81, 105, 105, 135, 135, 137, 137, 144, 144, 168, 168, 173, 173, 178, 178, 180, 180, 184, 184, 188, 188, 190, 190, 196, 196, 196, 196, 255, 255, 263, 263, 266, 266]}}, "density_of_states": {"bin_width_cm-1": 20, "percent_of_modes": [0, 2, 17, 10, 5, 2, 9, 4, 14, 21, 2, 0, 6, 6]}, "mean_frequency_cm-1": 143, "mean_frequency_by_element_cm-1": {"Cu": 117, "Cd": 95, "Ge": 192, "Se": 155}, "debye_temperature_of_the_mean_frequency_K": 273, "widest_gap_cm-1": 48, "branch_groups": [{"branches": 24, "range_cm-1": [0, 150], "kinetic_energy_percent": {"Cu": 36, "Se": 35, "Cd": 19}}, {"branches": 18, "range_cm-1": [160, 204], "kinetic_energy_percent": {"Se": 73, "Cu": 18}}, {"branches": 6, "range_cm-1": [252, 278], "kinetic_energy_percent": {"Ge": 59, "Se": 41}}], "zero_point_energy_meV_per_atom": 26.5, "vibrational_free_energy_meV_per_atom": {"50 K": 25, "100 K": 20, "200 K": -4, "298 K": -39, "600 K": -189, "1000 K": -449}, "vibrational_entropy_J_per_K_mol_atoms": {"50 K": 6.0, "100 K": 15.3, "200 K": 29.4, "298 K": 38.7, "600 K": 55.7, "1000 K": 68.3}, "isochoric_heat_capacity_J_per_K_mol_atoms": {"50 K": 9.5, "100 K": 17.4, "200 K": 22.5, "298 K": 23.8, "600 K": 24.6, "1000 K": 24.8}, "isochoric_specific_heat_at_298_K_J_per_g_K": 0.303, "mean_on_site_force_constant_N_per_m": {"Cu": 62, "Cd": 81, "Ge": 189, "Se": 130}, "rms_displacement_along_one_axis_at_298_K_Å": {"Cu": 0.136, "Cd": 0.132, "Ge": 0.097, "Se": 0.106}, "rms_displacement_along_one_axis_at_0_K_Å": {"Cu": 0.054, "Cd": 0.047, "Ge": 0.042, "Se": 0.043}, "rms_displacement_by_axis_at_298_K_Å": {"Cu": {"a": 0.136, "b": 0.141, "c": 0.132}, "Cd": {"a": 0.132, "b": 0.138, "c": 0.128}, "Ge": {"a": 0.098, "b": 0.098, "c": 0.094}, "Se": {"a": 0.107, "b": 0.108, "c": 0.103}}}, "measured": ["Measured: highest zone-centre phonon 277 cm⁻¹ (powder, 295 K, micro-Raman)."], "structure": {"cell": {"a": 8.102, "b": 6.891, "c": 6.62}, "sites": [["Cu", "4b", 0.2486, 0.1723, 0], ["Cd", "2a", 0, 0.3446, 0.4961], ["Ge", "2a", 0, 0.6745, 0.995], ["Se", "2a", 0, 0.3389, 0.8984], ["Se", "2a", 0, 0.7048, 0.3575], ["Se", "4b", 0.2336, 0.8463, 0.8627]], "relaxed_in": "r²SCAN", "starting_structure": "a calculated one from the Open Quantum Materials Database"}, "ground_state": {"method": "r²SCAN", "program": "dft", "energy_above_hull_meV_per_atom": 6, "magnetic_order": "none"}, "notes_on_the_results": {"notes": ["With so small a gap the electrons are smeared by 0.15 eV, as a metal's are, which can put some of them across it.", "The band gap in r²SCAN is too small for Born charges, so the LO–TO splitting is left out near Γ, and the top of each band of modes may be too low. So may the highest frequency, and any gap between the bands may be too wide or not be real.", "The zone's boundary is listed only where a wave doubles the cell. The softest mode there has 44% of its kinetic energy on Se, 30% on Cu and 22% on Cd, and moves the atoms mostly along a."]}, "run_times": {"this_property": ["r²SCAN single point (16 atoms, 128 k-points): 73 s on 4 vCPUs (Intel Xeon).", "r²SCAN single point, 118 runs: from 28 s (16 atoms, 128 k-points) to 2.9 min (32 atoms, 64 k-points) on 16 vCPUs, summing to 3.1 h.", "phonopy, phonon spectrum and thermal properties from given force constants (16 atoms): 2 s on 4 vCPUs (AMD EPYC).", "phonopy, phonon density of states from given force constants (16 atoms): 2 s on 4 vCPUs (AMD EPYC).", "phonopy, phonon dispersion from given force constants (16 atoms): 2 s on 4 vCPUs (AMD EPYC).", "Together these used 49 vCPU-hours."]}}